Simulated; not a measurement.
{"formula": "Sc2AsS", "space_group": "R-3m", "property": "plasma frequency and Fermi velocity", "method": {"name": "r²SCAN", "program": "The DFT code and BoltzTraP2 26.3.1", "known_error": "In our tests on 28 metals, its plasma frequencies missed the measured ones by 13% in the median and were mostly too high, most of all in the magnets Fe and FeSn, at 1.7 and 2.6 times the measured."}, "notes": ["BoltzTraP2 interpolated the bands from 290 irreducible k-points. The sums over the Fermi surface are at 300 K, without spin–orbit coupling. The plasma frequency is Drude's, unscreened. All electrons are taken to have one mean free path λ, which isn't calculated. Correlations that make electrons heavier are left out."], "structure": {"cell": {"a": 3.784, "c": 18.509}, "sites": [["Sc", "6c", 0, 0, 0.2496], ["As", "3a", 0, 0, 0], ["S", "3b", 0, 0, 0.5]], "relaxed_in": "r²SCAN", "starting_structure": "a calculated one from the Alexandria database"}, "values": {"plasma_frequency_eV": 4.89, "rms_fermi_velocity_1e5_m_per_s": 6.92, "resistivity_times_mean_free_path_1e-16_ohm_m2": 14.8, "lowest_plasma_frequency_eV": 4.74, "highest_plasma_frequency_eV": 5.17, "resistivity_times_mean_free_path_along_best_axis_1e-16_ohm_m2": 13.5, "resistivity_times_mean_free_path_along_worst_axis_1e-16_ohm_m2": 15.5}, "ground_state": {"method": "r²SCAN", "program": "dft", "energy_above_hull_meV_per_atom": 6, "magnetic_order": "none"}, "notes_on_the_results": {"notes": ["The plasma frequency is 4.74 eV in the ab plane and 5.17 along c, with a root mean square of 4.89.", "The resistivity times λ is 15.5 × 10⁻¹⁶ Ω m² in the ab plane and 13.5 along c, with a harmonic mean of 14.8."]}, "run_times": {"this_property": ["r²SCAN single point with band energies, 3 runs (4 atoms, 784 k-points): from 10 s (bands at 98 k-points) to 11 s (bands at 320 k-points) on 4 vCPUs (AMD EPYC), summing to 31 s.", "BoltzTraP2, band interpolation and Boltzmann transport, 2 runs (4 atoms, 3 bands): 7 s (98 irreducible k-points) and 8 s (290 irreducible k-points) on 4 vCPUs (AMD EPYC).", "Together these used 3.1 vCPU-minutes."]}}